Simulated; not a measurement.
{"formula": "BaAg2GeS4", "space_group": "I-42m", "property": "shifts of the vibrations at Γ with pressure", "method": {"name": "harmonic modes at Γ, from force constants by perturbation theory in r²SCAN, in cells with 2% less and more volume, with the shape and atoms relaxed", "program": "The DFT code, with our own scripts for the modes and their slopes", "known_error": "In our tests on 14 insulators without moments, half of 62 measured slopes, all under 10 cm⁻¹ per GPa, were met within 0.4, and nine in ten within 1.1."}, "notes": ["A Grüneisen parameter is −d ln ν/d ln V, and a slope is that times the frequency over the bulk modulus, both at zero pressure and 0 K.", "A line whose frequency is imaginary or zero is given no shift.", "In our tests, two codes' Grüneisen parameters differed by up to 0.15 for lines above 170 cm⁻¹, and mostly by up to 0.4 for those from 90 to 150, and none under 90 was compared. For a line near 90 cm⁻¹ that pressure softens fast, they were −5.9 and −4.4.", "Polar modes are taken at their transverse frequencies.", "A negative frequency is an imaginary one.", "The remaining notes are on the crystal's structure and ground state.", "r²SCAN puts Cu's and Ag's filled d levels too high, so such a compound's gap is typically 0.6 to 1.1 eV too narrow, and can close."], "caution": "Some of these results are doubtful; see the notes after them.", "structure": {"cell": {"a": 6.827, "c": 8.137}, "sites": [["Ag", "4d", 0, 0.5, 0.25], ["Ba", "2a", 0, 0, 0], ["Ge", "2b", 0, 0, 0.5], ["S", "8i", 0.189, 0.189, 0.3447]], "relaxed_in": "r²SCAN", "starting_structure": "a measured one from the Crystallography Open Database"}, "values": {"highest_mode_slope_cm-1_per_GPa": 6.8, "highest_mode_gruneisen_parameter": 0.85, "least_gruneisen_parameter_of_modes_from_50_cm-1": -0.3, "modes": [{"frequency_cm-1": -12, "symmetry": "B1", "allowed_in": "Raman", "gruneisen_parameter": null, "slope_cm-1_per_GPa": null, "kinetic_energy_and_motion": "Ag 100%"}, {"frequency_cm-1": 51, "symmetry": "E", "allowed_in": "Raman and infrared", "gruneisen_parameter": -0.3, "slope_cm-1_per_GPa": -0.3, "kinetic_energy_and_motion": "Ba 44%, Ag 38%, S 18%"}, {"frequency_cm-1": 53, "symmetry": "B2", "allowed_in": "Raman and infrared", "gruneisen_parameter": 0.5, "slope_cm-1_per_GPa": 0.5, "kinetic_energy_and_motion": "Ag 58%, Ba 31%"}, {"frequency_cm-1": 82, "symmetry": "E", "allowed_in": "Raman and infrared", "gruneisen_parameter": 1.4, "slope_cm-1_per_GPa": 2.4, "kinetic_energy_and_motion": "Ag 83%"}, {"frequency_cm-1": 109, "symmetry": "B2", "allowed_in": "Raman and infrared", "gruneisen_parameter": 2.6, "slope_cm-1_per_GPa": 5.9, "kinetic_energy_and_motion": "Ba 42%, S 29%, Ge 25%"}, {"frequency_cm-1": 117, "symmetry": "E", "allowed_in": "Raman and infrared", "gruneisen_parameter": 2.1, "slope_cm-1_per_GPa": 5.2, "kinetic_energy_and_motion": "S 29%, Ge 29%, Ba 22%"}, {"frequency_cm-1": 160, "symmetry": "E", "allowed_in": "Raman and infrared", "gruneisen_parameter": 1.8, "slope_cm-1_per_GPa": 5.9, "kinetic_energy_and_motion": "S 75%; turns GeS₄ groups"}, {"frequency_cm-1": 182, "symmetry": "A1", "allowed_in": "Raman", "gruneisen_parameter": 0.95, "slope_cm-1_per_GPa": 3.6, "kinetic_energy_and_motion": "S 100%; bends GeS₄ groups"}, {"frequency_cm-1": 212, "symmetry": "B2", "allowed_in": "Raman and infrared", "gruneisen_parameter": 0.67, "slope_cm-1_per_GPa": 2.9, "kinetic_energy_and_motion": "S 67%, Ge 31%; bends GeS₄ groups"}, {"frequency_cm-1": 222, "symmetry": "B1", "allowed_in": "Raman", "gruneisen_parameter": 1.05, "slope_cm-1_per_GPa": 4.8, "kinetic_energy_and_motion": "S 100%; bends GeS₄ groups"}, {"frequency_cm-1": 225, "symmetry": "A2", "allowed_in": "neither Raman nor infrared", "gruneisen_parameter": 1.44, "slope_cm-1_per_GPa": 6.7, "kinetic_energy_and_motion": "S 100%; turns GeS₄ groups"}, {"frequency_cm-1": 240, "symmetry": "E", "allowed_in": "Raman and infrared", "gruneisen_parameter": 1.12, "slope_cm-1_per_GPa": 5.5, "kinetic_energy_and_motion": "S 78%; bends GeS₄ groups"}, {"frequency_cm-1": 363, "symmetry": "A1", "allowed_in": "Raman", "gruneisen_parameter": 0.67, "slope_cm-1_per_GPa": 5.0, "kinetic_energy_and_motion": "S 100%; stretches Ge–S symmetrically"}, {"frequency_cm-1": 375, "symmetry": "B2", "allowed_in": "Raman and infrared", "gruneisen_parameter": 0.74, "slope_cm-1_per_GPa": 5.7, "kinetic_energy_and_motion": "S 71%, Ge 29%; stretches Ge–S antisymmetrically"}, {"frequency_cm-1": 389, "symmetry": "E", "allowed_in": "Raman and infrared", "gruneisen_parameter": 0.85, "slope_cm-1_per_GPa": 6.8, "kinetic_energy_and_motion": "S 72%, Ge 28%; stretches Ge–S antisymmetrically"}], "bulk_modulus_GPa": 49, "percent_change_of_axes_for_1_percent_of_volume": {"a": 0.15, "c": 0.7}}, "ground_state": {"method": "r²SCAN", "program": "dft", "energy_above_hull_meV_per_atom": 0, "magnetic_order": "none"}, "notes_on_the_results": {"notes": ["The lowest frequency is too near zero to tell whether the crystal would distort, since for such a vibration a real one under 20 cm⁻¹ can't be told from an imaginary one.", "Its harmonic spectrum, by frozen waves, has a mode of 12i cm⁻¹ at Γ, so the crystal may distort at 0 K, and all of this is for the undistorted structure."]}, "run_times": {"this_property": ["r²SCAN relaxation in a fixed cell, 5 runs (8 atoms, 192 k-points): from 14 s (1 step) to 31 s (4 steps) on 4 vCPUs (AMD EPYC), summing to 1.8 min.", "r²SCAN DFPT Γ-point phonons with their ground state, 4 runs (8 atoms): from 21 s (5×5×5 k-mesh) to 55 s (8×8×8 k-mesh) on 16 vCPUs (AMD EPYC), summing to 2.7 min.", "Together these used 50 vCPU-minutes."]}}